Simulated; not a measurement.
{"formula": "Hf3TiC4", "space_group": "Cmmm", "property": "optical response and colour of a metal", "method": {"name": "r²SCAN", "program": "dft", "known_error": "In our tests on 21 metals, its reflectance near 633 nm missed the measured one by 4 percentage points in the median, but by 19 to 28 in copper, TiN and AuAl₂, and in an earlier test by 38 in VN."}, "notes": ["The spectrum is that of independent particles, without local fields or spin–orbit coupling. The free electrons' damping isn't calculated, but taken as 0.1 eV. The transitions between bands are smeared by 0.1 eV, and their lifetimes, which would smooth peaks and dips, are left out.", "A reflectance is a flat surface's at normal incidence, and the colour is that of its mirror reflection in daylight. They and ε are means over polarisations. The film is free-standing and has that mean ε, and the sunlight is AM1.5G. The sphere is far smaller than the wavelength, and a value for a range is a mean over photon energy.", "The lowest plasmon is taken as the first energy at which ε₁ rises through zero with an ε₂ under 2, or under 5 if that zero is sharp. The strongest peak of energy loss can lie far higher. Over 8 eV ε₁ often grazes zero, so the plasmon can be many eV wide, and another zero could have counted. Its energy hasn't been tested against measurement."], "structure": {"cell": {"a": 6.461, "b": 9.138, "c": 3.235}, "sites": [["Hf", "2a", 0, 0, 0], ["Hf", "4f", 0.25, 0.25, 0.5], ["Ti", "2b", 0.5, 0, 0], ["C", "4h", 0.2571, 0, 0.5], ["C", "4i", 0, 0.2535, 0]], "relaxed_in": "r²SCAN", "starting_structure": "a calculated one from the Alexandria database"}, "values": {"unscreened_plasma_energy_of_free_electrons_eV": 3.63, "polarisation_of_plasmon_and_onset": "none, as they are those of the mean ε", "lowest_plasmon_eV": 21.63, "interband_onset_eV": null, "reflectance_percent": {"450 nm": 40, "550 nm": 43, "633 nm": 45, "650 nm": 46}, "permittivity_at_633_nm": {"ε1": 4.1, "ε2": 15}, "interband_ε2": {"0.5 eV": 27, "0.75 eV": 32, "1 eV": 25, "1.25 eV": 20, "1.5 eV": 17, "2 eV": 15, "3 eV": 12, "5 eV": 9.4}, "colour_CIELAB": {"L*": 72, "a*": 1, "b*": 3, "C*": 4}, "sunlight_absorbed_by_an_opaque_piece_percent": 51, "daylight_through_a_10_nm_film_percent": 31, "width_of_hyperbolic_range_eV": 0.0, "absorption_of_a_small_sphere_in_water_um2_per_um3": {"400 to 700 nm": 15, "700 to 1350 nm": 6.7}, "mean_interband_ε2_from_800_to_2500_nm": 25}, "ground_state": {"method": "r²SCAN", "program": "dft", "energy_above_hull_meV_per_atom": 39, "magnetic_order": "none"}, "notes_on_the_results": {"notes": ["The free electrons' plasma energy is 3.63 eV (3.6 along a, 3.7 along b and 3.6 along c). The mean ε₁ first rises through zero at 1.05 eV, but with an ε₂ of 25 that is too damped to count as a plasmon. The lowest zero that is sharp, or has little loss, is the plasmon at 21.63 eV.", "Up to 8 eV, the mean ε₂ of the transitions between bands has a local peak of 33 at 0.7 eV. It is already over 1 at 0.3 eV, the lowest energy that is looked at, so no onset is given. A clear window, in which it stays under 1 just above the plasmon, is looked for only where the plasmon lies under 5 eV.", "The absorption of a small sphere of it in water has no strong, clear peak between 0.5 and 5 eV, but rises to 43 μm² per μm³ by 5 eV. The sphere's plasmon needs ε₁ near −3.5 and a small ε₂.", "From 7.25 eV to 7.69 eV, ε₁ is negative for one polarisation and positive for another, and that is the widest of several such stretches. But to count as hyperbolic it has to be larger in size than ε₂ in both, and no such range is 0.05 eV wide. Within that stretch it comes nearest at 7.48 eV, where ε is −1.6 + 6.1i along a, 0.87 + 6.5i along b and −0.79 + 5.9i along c."]}, "run_times": {"this_property": ["r²SCAN single point with independent-particle optics (8 atoms, 600 k-points, 52 empty bands): 36 min on 4 vCPUs (AMD EPYC)."]}}